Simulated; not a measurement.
{"formula": "MgZnSe2", "space_group": "Cm", "property": "point defect", "of": {"defect": "Mg on Zn's site", "site": ["Zn", "2a", 0.4944, 0, 0.492]}, "method": {"name": "HSE06 supercell at one k-point, with the atoms held where r²SCAN+rVV10 left them after a search in PBEsol, and corrected for its size", "program": "VASP 6.6.1, with our DFT code for the band gap and the permittivities, and pydefect 0.10.1 for the correction", "known_error": "This sort of defect wasn't checked systematically, but donors' levels deeper than 0.1 eV were 0.3 eV from measured ones on average, and anion vacancies' 0.5 eV."}, "notes": ["Charges from +2 to −2 were calculated, in a supercell of 48 atoms whose images lie 10.8 Å apart. There, at one mean-value k-point, away from Γ, VASP relaxed 15 defect structures with PBEsol, and then, with r²SCAN+rVV10, the best at each charge that the defect held. A relaxation stops, often at its first step in the second functional, once it is predicted to gain under 4 meV more in the first or 8 meV in the second, and that gain is counted. One that runs out of steps may have up to 50 meV left. The size correction (after Kumagai and Oba) uses a static permittivity of 7.8 to 8.1 by axis. Of two sites it is on the one that is lowest at a charge of 0, by 0.00 eV in PBEsol. Its other charges were started only there, and on another site its levels may differ.", "VASP then ran HSE06 on one of the defect's structures and on the perfect cell, with the atoms held. Those are the states that were stable in r²SCAN or might become so, and the hybrid hasn't tested any other charge. The valence-band top is the perfect cell's highest level, moved by r²SCAN's step from its k-point to the true top, and the gap of 3.0 eV is HSE06's by our DFT code.", "An electron that might trap itself beside it wasn't sought. Only the nearest neighbours are listed, so longer bonds may be left out.", "The remaining notes are on the crystal's structure and ground state.", "The gap in r²SCAN+rVV10 is typically 20 to 30% too narrow, by our tests."], "caution": "Some of these results are doubtful; see the notes after them.", "structure": {"cell": {"a": 13.558, "b": 4.078, "c": 7.106, "beta": 99.82}, "sites": [["Mg", "2a", 0, 0, 0], ["Mg", "2a", 0.2461, 0, 0.7402], ["Zn", "2a", 0.4944, 0, 0.492], ["Zn", "2a", 0.7483, 0, 0.2495], ["Se", "2a", 0.1913, 0, 0.0683], ["Se", "2a", 0.4371, 0, 0.8005], ["Se", "2a", 0.6781, 0, 0.5452], ["Se", "2a", 0.932, 0, 0.3161]], "relaxed_in": "r²SCAN+rVV10", "starting_structure": "a calculated one from the Alexandria database"}, "values": {"host_band_gap_eV": 3.0, "stable_charges": [0], "transition_levels": []}, "ground_state": {"method": "r²SCAN+rVV10", "program": "our DFT code", "energy_above_hull_meV_per_atom": 26, "magnetic_order": "none"}, "notes_on_the_results": {"notes": ["The defect is neutral at every Fermi level, with no level found in the gap. No positive state was found to be stable in the gap. No negative state was found to be stable in the gap.", "Counting from the valence-band top, the study from r²SCAN+rVV10's energies, in the same gap, has no level in the gap.", "At a charge of 0, it has 4 Se at 2.55 Å, where Zn had 4 Se at 2.46 Å.", "HSE06 often makes so wide a gap too narrow, by a few tenths of an eV or, in the widest, by over 2 eV, so levels may lie further from one edge or both than is given, and one just inside the true gap may be missed.", "Another form of this crystal is 2 meV per atom lower, so this one may be unstable to a distortion that this supercell can't hold."]}, "run_times": {"this_property": ["Our DFT code, r²SCAN single point, 2 runs (8 atoms): 10 s (60 k-points) and 20 s (225 k-points) on 4 vCPUs (AMD EPYC).", "Our DFT code, r²SCAN single point with band energies, 3 runs (8 atoms): from 9 s (60 k-points, bands at 5 k-points) to 26 s (96 k-points, bands at 4 k-points) on 4 vCPUs, summing to 60 s.", "Our DFT code, HSE06 single point (8 atoms, 64 k-points): 33 s on 16 vCPUs (AMD EPYC).", "Our DFT code, r²SCAN DFPT Γ-point phonons, permittivity and Born charges with their ground state (8 atoms, 80 k-points, further k-points of its own for the field's response): 43 s on 16 vCPUs (AMD EPYC).", "pydefect, finite-size charge corrections, 15 runs: 2 s each on 4 vCPUs (Intel Xeon), summing to 30 s.", "Its runs, timed or not, include those on the perfect crystal, and the semilocal search for the defect's structures."]}}